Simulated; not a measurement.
{"formula": "Sr2PtBiN", "space_group": "P4/mmm", "property": "orbital make-up of the electronic states", "method": {"name": "r²SCAN+rVV10, with Löwdin's projections of the states", "program": "our DFT code", "known_error": "In our tests on 61 crystals, our DFT code and VASP agreed within 0.05 eV on a centre and 1 point on a share nine times in ten, but another choice of orbitals often changes a share by 10 to 60% of itself, and typically moves a centre by 0.1 eV, or by 0.3 for an early metal's d and 0.7 for a metal's p."}, "notes": ["Our DFT code projects the states on free atoms' orbitals, made orthogonal by Löwdin's method, and our own script averages over energy, so counts and shares are approximate.", "A shell's centre is the mean energy of the middle 80% of its filled states, over all its element's atoms, and its marks are the means around their 10% and 90% points. Its count includes its share of the bonds, so a formally empty shell has one too.", "What a shell has below the lowest energy that is counted, as in the 2s bands of N, O and F, is left out, so its count can be short.", "Energies are from the Fermi level, and states are counted down to −12 eV, or −17 for Bi 6s. A shell may have gaps between its marks, so its centre is a mean and needn't be a level. Weight in a distant band can pull a mark far out, and the centre too.", "Densities of states are of both spins, and are converged to about 5%, except beside narrow peaks and in dips. Those at the Fermi level are averaged over about 0.1 eV, so beside a steep edge they take in its tail.", "The rest of the states lies in shells that aren't named, such as most elements' outer s, or in no orbital, as between the atoms. Most metals' empty p shells aren't projected on, so their neighbours' counts and shares take in part of that weight.", "The empty d shell of Sr is projected on for the shares, and not for the counts.", "The d shell of Sr is wide enough to take in part of the neighbours' states, so its weight at the Fermi level can be too high.", "These states are calculated without spin–orbit coupling, which would split Bi 6p and Pt 5d."], "values": {"filled_shells": {"Pt 5d": {"electrons_per_atom": 8.5, "centre_eV": -3.76, "lower_mark_eV": -6.3, "upper_mark_eV": -1.9}, "Bi 6s": {"electrons_per_atom": 1.8, "centre_eV": -10.43, "lower_mark_eV": -10.9, "upper_mark_eV": -9.1}, "Bi 6p": {"electrons_per_atom": 4.5, "centre_eV": -1.78, "lower_mark_eV": -3.5, "upper_mark_eV": -0.6}, "N 2p": {"electrons_per_atom": 4.3, "centre_eV": -4.69, "lower_mark_eV": -7.6, "upper_mark_eV": -1.2}}, "states_at_the_fermi_level_per_eV_per_atom": 0.26, "mean_states_per_eV_per_atom_in_ranges_from_the_fermi_level": {"−1.5 to 0 eV": 0.51, "−0.3 to 0 eV": 0.28, "0 to 0.3 eV": 0.25, "0 to 1.5 eV": 0.29}, "shares_at_the_fermi_level_percent": {"Bi 6p": 28, "Pt 5d": 26, "N 2p": 25, "Sr 4d": 15, "Bi 6s": 1, "the rest": 5}, "states_at_the_fermi_level_per_eV_per_atom_of_its_element": {"Sr 4d": 0.099, "Pt 5d": 0.33, "Bi 6s": 0.011, "Bi 6p": 0.37, "N 2p": 0.32}}, "structure": {"cell": {"a": 5.723, "c": 3.774}, "sites": [["Sr", "2e", 0, 0.5, 0.5], ["Pt", "1a", 0, 0, 0], ["Bi", "1c", 0.5, 0.5, 0], ["N", "1b", 0, 0, 0.5]], "relaxed_in": "r²SCAN+rVV10", "starting_structure": "a calculated one from the Alexandria database"}, "ground_state": {"method": "r²SCAN+rVV10", "program": "our DFT code", "energy_above_hull_meV_per_atom": 55, "magnetic_order": "none"}, "notes_on_the_results": {"notes": ["Within 1.5 eV of the Fermi level the density of states, per eV and atom and averaged over about 0.1 eV, is highest (0.92) at −1.20 eV. It stays above half of that from −2.08 to −0.98 eV, which reaches beyond those 1.5 eV. Within 1.5 eV of the Fermi level it is lowest (0.17) at +1.30 eV."]}, "run_times": {"this_property": ["Our DFT code, r²SCAN+rVV10 single point with density of states, 2 runs (5 atoms, 360 k-points, 2,448-point k-mesh for the density of states): 35 to 38 s each on 4 vCPUs (AMD EPYC).", "Of these, the runs added for the analysis of the shells (methods run: r²SCAN+rVV10) used 2.3 vCPU-minutes.", "Of these, the runs added for the analysis of the Fermi level (methods run: r²SCAN+rVV10) used 2.5 vCPU-minutes.", "A calculation may also rest on runs that weren't added for it."]}}